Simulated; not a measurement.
{"property": "adsorption energy beyond DFT", "adsorbate": "EtOH", "adsorbate_name": "ethanol", "adsorbate_formula": "C2H6O", "surface": "dried amorphous SiO₂, with strained, exposed Si and 1.4 free OH per nm²", "series": ["Adsorption of water and the alcohols, ROH, on dried amorphous SiO₂, with strained, exposed Si and 1.4 free OH per nm², changing the group R", "Adsorption of ethyl compounds, EtX, on dried amorphous SiO₂, with strained, exposed Si and 1.4 free OH per nm², changing the head group X", "Adsorption of EtOH on amorphous SiO₂, changing how the surface is ended"], "definition": "The energy of the slab with one adsorbate, less those of the relaxed clean slab and the free adsorbate, so that a negative one means binding. It has no zero-point, thermal or spin–orbit term.", "slab": "The slab was cut from a glass that the learned potential PET-MAD-S 1.6 quenched from the melt, and that r²SCAN+rVV10 relaxed to zero stress. Its lower part is held, and the cut bonds there are capped with H or OH. That potential chose which silanols to condense, and annealed the top, and r²SCAN+rVV10 then chose among several forms. Its cell has 58 O, 29 Si and 8 H, and one adsorbate on one side, which is 0.69 per nm².", "structures": "A value beyond DFT is from single points on r²SCAN+rVV10's lattice and structures, and not at its own minimum. The structure with the adsorbate is the lowest found in which it stays whole, from poses that learned potentials proposed. Its O is bonded to 1 Si of the surface.", "methods": {"RPA": "Exact exchange and the RPA's correlation on PBEsol's orbitals, with PAW, cutoffs of 570 eV for the orbitals and 200 eV for the response, and the DFT code's own corrections for that cutoff and for the mesh. It takes the whole slab, without spin, in a cell 22 Å high, with the Γ point, and the free adsorbate in a box. rSE adds renormalised single excitations.", "CCSD(T)-corrected": "The slab's value in RPA+rSE, plus CCSD(T)'s less RPA+rSE's on the slab's atoms that lie round the adsorbate, which are cut alike from the clean slab. With H on their 16 cut bonds they make the cluster H16O13Si9. CCSD(T) is MP2, extrapolated from triple- and quadruple-zeta sets with half of the counterpoise correction, plus its difference from MP2 in the smaller set, with frozen cores, frozen natural orbitals and a tolerance of 1 meV. The sets are correlation-consistent, with diffuse functions on O. The cluster's RPA is extrapolated like its MP2, and its functionals take the larger set.", "the functionals": "Plane-wave PAW DFT, with a dipole correction and Gaussian smearing of 0.01 eV, extrapolated to none. r²SCAN+rVV10 relaxed the slabs at a cutoff of 570 eV with the Γ point. rev-vdW-DF2, RPBE-D3, HSE06-D3 and ωB97M-V are self-consistent single points on those structures, at 510 eV (570 for ωB97M-V). D3 is the dftd3 library's, with zero damping for RPBE and Becke–Johnson damping for HSE06. The free adsorbate is in a box, at Γ, relaxed from a conformer that the learned potential OrbMol chose. The DFT code's cutoffs are the middle of a smooth edge, and its single points have its search for lower electronic states. The slab's runs have no spin, and that with the adsorbate was tested for a magnetic state."}, "known_errors": {"beyond DFT": "Against 14 measured energies of small molecules on hydroxylated silica, CCSD(T)-corrected erred by 0.43 eV (79%) on average, nearly all by binding too strongly, which missed our marks; r²SCAN+rVV10 erred by 0.51 eV (95%) in the same cases. All but one set a powder against the best site of one patch of glass, which is a hollow or a strained Si. In tests of convergence alone, a finer mesh or a higher response cutoff moved the RPA by 0.01 eV (1%) on average. A larger cluster moved the corrected value by 0.01 eV (1%). It also keeps the difference between RPA+rSE in plane waves and in Gaussians, which was 0.02 eV (2%) on average and 0.09 eV at most.", "the functionals": "Against 14 measured energies of small molecules on hydroxylated silica, r²SCAN+rVV10 failed our check. It missed them by 0.51 eV on average (95% of their mean), mostly binding too strongly, and changes between like cases by 0.30 eV (326%). The other methods' errors in the energies were 83% in rev-vdW-DF2, 78% in RPBE-D3, 101% in HSE06-D3 and 93% in ωB97M-V. All but one of those cases set a powder against the best site of a small patch of glass, which has deep hollows and strained Si. They leave out additions across a Si–O bond, by a rule made after the first results. On quartz, the one crystal, r²SCAN+rVV10's error was 5%. In 76 adsorptions of molecules on silicon and, less often, its oxide and nitride, mostly weak ones, the mean differences from our values corrected to CCSD(T) were 8% (0.05 eV) for r²SCAN+rVV10, 10% for rev-vdW-DF2, 12% for ωB97M-V, 15% for RPBE-D3 and 17% for HSE06-D3. In 70 random cases, two searches that were at least as thorough as this one differed by over 0.05 eV in five (by up to 1.2 eV, or about 50%), and in a sixth only one of them found a minimum with the molecule whole. So a lower structure is missed in a few per cent or more. In 25 cases, 1.3 to 2 times the area moved the energy by 0.02 eV on average (1%), and 0.19 at most. In 27 cases on nine crystalline faces, a slab half as thick again moved it by 0.01 eV on average (1%) and 0.08 at most, but on rutile TiO₂(110) the thickness moved it by up to 0.3 eV (12%). "}, "notes": ["This is one patch of 1.5 nm² of one glass, whose sites differ from each other and from other patches'. It has strained small rings, and hollows about 5 Å deep. Its two silanols are a vicinal pair, with no hydrogen bond. One top Si is strongly flattened, and may be unusually reactive.", "The energies here count from a higher, metastable form."], "by_how_much_each_binds_more_than_that_CCSD(T)_value_percent": {"RPA+rSE": 2, "RPA": -7, "r²SCAN+rVV10": 4, "rev-vdW-DF2": -6, "RPBE-D3": -15, "HSE06-D3": -1, "ωB97M-V": 4}, "parts_of_RPA+rSE_eV": {"without_correlation": -0.57, "RPA_correlation": -0.74, "single_excitations": -0.13}, "the_cluster": {"adsorption_energy_on_it_alone_eV": {"r²SCAN+rVV10": -0.96, "ωB97M-V": -0.94, "Hartree–Fock": -0.29, "MP2": -0.92, "RPA": -0.8, "RPA+rSE": -0.94, "CCSD(T)": -0.91}, "the_slab's_CCSD(T)_value_with_r²SCAN+rVV10_in_place_of_RPA+rSE_eV": -1.41, "whole_counterpoise_correction_of_extrapolated_MP2_eV": 0.019, "largest_T1_diagnostic": 0.013, "structure": {"about": "In Å, with z along the outward normal. The cluster's last 16 H are its caps.", "adsorbate": ["C 0.00 0.00 0.00", "C -1.08 -0.91 0.52", "O -2.42 -0.44 0.13", "H -0.11 1.01 0.40", "H -0.03 0.06 -1.09", "H 0.97 -0.39 0.30", "H -1.02 -1.92 0.11", "H -1.10 -0.97 1.61", "H -2.62 0.43 0.50"], "cluster": ["O -0.76 2.21 -4.05", "Si 0.83 2.41 -4.15", "Si -2.11 1.33 -3.92", "Si 1.51 -0.60 -3.76", "O 1.57 1.03 -3.66", "O -0.02 -1.05 -3.45", "O 1.23 3.72 -3.24", "Si -1.05 -2.24 -3.02", "O 2.49 -1.29 -2.65", "O -0.08 -3.43 -2.45", "O -2.20 0.59 -2.51", "O -2.20 -1.77 -1.97", "Si -6.28 -0.84 -1.61", "Si -3.16 -0.40 -1.54", "Si -5.22 1.87 -1.31", "Si 0.86 -4.37 -1.53", "O -6.41 0.71 -1.04", "O -3.88 1.06 -0.94", "Si -1.03 -6.57 -0.99", "O -0.28 -5.13 -0.57", "O -4.68 -1.23 -1.43", "O -4.93 3.38 -0.70", "H 1.20 2.71 -5.56", "H -2.16 0.27 -4.95", "H -3.26 2.23 -4.20", "H 1.92 -1.05 -5.11", "H 0.90 4.62 -3.19", "H -1.69 -2.79 -4.24", "H 2.95 -2.00 -2.20", "H -6.52 -1.09 -3.06", "H -7.40 -1.68 -1.09", "H -5.55 2.21 -2.72", "H 1.97 -3.49 -1.10", "H 1.53 -5.55 -2.12", "H -0.70 -6.79 -2.42", "H -2.49 -6.78 -0.84", "H -0.43 -7.62 -0.12", "H -4.61 4.24 -0.98"]}}, "run_times": ["r²SCAN+rVV10 and ωB97M-V on capped clusters or the free adsorbate, in a quadruple-zeta basis, in the DFT code (47 atoms): 13 s on one H200.", "r²SCAN+rVV10 and ωB97M-V on capped clusters or the free adsorbate, in a quadruple-zeta basis, in the DFT code (9 atoms): 3 s on 16 vCPUs (AMD EPYC).", "MP2 on capped clusters or the adsorbate, in triple- and quadruple-zeta bases, in the DFT code (47 atoms): 176 s on one H200.", "MP2 on capped clusters or the adsorbate, in triple- and quadruple-zeta bases, in the DFT code (9 atoms): 4 s on 16 vCPUs (AMD EPYC).", "the RPA on PBEsol's orbitals, for capped clusters or the adsorbate, in triple- and quadruple-zeta bases, in the DFT code (47 atoms): 136 s on one H200.", "the RPA on PBEsol's orbitals, for capped clusters or the adsorbate, in triple- and quadruple-zeta bases, in the DFT code (9 atoms): 5 s on 16 vCPUs (AMD EPYC).", "CCSD(T) on capped clusters or the free adsorbate, in a triple-zeta basis, in the DFT code (47 atoms): 46 s on one H200.", "CCSD(T) on capped clusters or the free adsorbate, in a triple-zeta basis, in the DFT code (9 atoms): 4 s on 16 vCPUs (AMD EPYC).", "the RPA on PBEsol's orbitals, in the DFT code (104 atoms): 68 s on one H200.", "the RPA on PBEsol's orbitals, in the DFT code (95 atoms): 72 s on one H100.", "the RPA on PBEsol's orbitals, for the free adsorbate, in the DFT code (9 atoms): 27 s on one H100."]}